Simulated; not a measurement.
{"material": "amorphous SiO₂/largely crystalline HfO₂ with an oxide layer of 50% Be and 50% Zr", "family": "dipole layers between amorphous silica and largely crystalline hafnia", "design": {"dopant": "Zr", "codopant": "Be", "share": 50}, "added_cations_1e14_per_cm2": {"Be": 3.63, "Zr": 3.63}, "method": "Learned potentials made this structure. NEP89 quenched the two films, and PET-MAD relaxed them, and then, with every mass set to 25 u, melted the middle of the stack at 5000 K, held it at 3200 K for 4.5 ps, cooled it to 1400 K in 9 ps and then to 100 K, and relaxed it. r²SCAN at 500 eV (PAW, Γ point, dipole correction) then relaxed it for up to 12 steps, towards 0.12 eV/Å. Atoms tagged 0 stayed where the potentials put them, and those tagged 2 moved as one body. The undoped stacks' and crystalline oxides' values were calculated beforehand in the DFT code, with the same PAW files. A threshold shift is the vacuum step of a blank, which is the same stack with a layer of HfO₂, less this stack's.", "check_against_measurements": "This method missed its check: for six elements, differences between mean shifts were 0.32 V off, where 0.25 was allowed and predicting no change gives 0.44. That supports a large change's direction, and not its size. The other quantities are unchecked. No measured shift was compared for Be. No measured shift was compared for Zr.", "limits": "There is no silicon channel, gate metal or fixed charge, and the layer was put at the interface by hand. The potentials have no explicit long-range electrostatics. PET-MAD's energies favour large dipoles more than r²SCAN's do, so it probably exaggerates differences between layers. The slab's free faces can set its gap. The melt's height is fixed by an assumed volume for each oxide, which the added thickness mostly repeats.", "note": "This is one small glass. Its step scatters from glass to glass by 0.6 to 1.2 V, depending on the layer, so only the mean of many is a prediction. A state's shares are as the DFT code divides it among the atoms, and another division would give other shares.", "zero_of_the_shifts": "The blank only adds HfO₂ to HfO₂, which should shift nothing, yet its vacuum step lies 0.26 ± 0.05 V from that of the stack with no layer, for an unknown cause. So the zero of these shifts is unsure by about that much, and those from the blank were mostly more negative than the measured ones.", "threshold_shift_of_all_cells_V": {"mean": 0.034, "standard_error": 0.067, "cells": 128, "mean_from_the_stack_with_no_layer": 0.299}, "r2SCAN": {"vacuum_step_hafnia_less_silica_eV": -2.783, "slab_gap_eV": 3.358, "highest_filled_state_shares": {"O": 0.94, "Si": 0.04, "Hf": 0.0, "Zr": 0.0, "Be": 0.02}, "lowest_empty_state_shares": {"O": 0.42, "Si": 0.0, "Hf": 0.58, "Zr": 0.0, "Be": 0.0}, "threshold_shift_V": 1.007, "largest_force_left_eV_per_angstrom": 0.107, "dopants": {"Be": {"effective_coordination_number": 3.33, "oxygen_bond_angstrom": 1.599, "share_of_its_oxygens_on_Si": 0.38, "share_of_its_oxygens_on_Hf": 0.69}, "Zr": {"effective_coordination_number": 4.57, "oxygen_bond_angstrom": 2.042, "share_of_its_oxygens_on_Si": 0.47, "share_of_its_oxygens_on_Hf": 0.59}}, "Si_O_Si_bridges": 41, "oxygens_on_one_Si": 15, "O_O_bonds": 0}, "structure_from_the_learned_potentials": {"cell_angstrom": [10.5, 10.5, 29.0], "elements": "O O Si O Si Si Si O O O O Si O O O O O O O Si O Si O Si O Si Si O O Si O Si O O O O O Si O O Si O Si Si O O Si O O O O Si Si O O O Si O Si O O O O O O O O Si O Si Si O O O O O Hf O O Hf Hf Hf O O Hf O O O O O Hf O O Hf Hf Hf Hf O O O O O Hf O Hf O O O Hf O O O O O O O Hf Hf Hf Hf Hf O Hf Hf O O O O O O Hf O O Hf O O O Hf O O Hf O O O Zr O Be O Zr O O O Zr O O O O Be O O Be Be Zr O", "tags": "10101110010010010110101010010010010000111011101000000100111001110110001011212111111121122221121212111121122121122222111111212111111121111221111111111111111111111111", "positions_angstrom": [[3.541, 1.283, 10.074], [4.858, 1.587, 7.724], [4.946, 6.821, 9.624], [4.294, 5.002, 6.802], [2.348, 0.494, 13.946], [3.848, 1.654, 11.609], [10.247, 2.009, 13.737], [9.667, 4.363, 6.207], [8.791, 8.791, 8.35], [2.043, 2.966, 16.657], [9.619, 6.216, 7.87], [8.195, 3.984, 6.827], [4.193, 5.6, 10.418], [8.882, 0.385, 5.255], [7.023, 5.058, 6.471], [2.82, 4.763, 14.503], [2.601, 3.229, 5.991], [6.227, 3.824, 10.344], [7.69, 0.896, 12.12], [2.325, 1.642, 6.092], [0.817, 8.501, 17.032], [7.65, 1.052, 6.101], [5.101, 0.785, 12.119], [9.894, 7.629, 8.606], [10.15, 1.527, 12.22], [5.708, 5.776, 7.059], [1.197, 8.036, 6.331], [3.57, 1.095, 14.854], [0.794, 8.129, 7.928], [0.125, 5.529, 6.776], [5.696, 7.86, 10.555], [8.999, 10.402, 8.356], [2.305, 1.253, 7.695], [5.596, 5.328, 12.526], [0.942, 1.291, 5.349], [7.701, 0.554, 7.653], [5.988, 5.991, 8.647], [3.509, 1.893, 8.601], [6.56, 9.199, 12.89], [8.45, 7.29, 12.14], [5.031, 4.496, 11.25], [0.524, 9.231, 5.478], [2.946, 5.95, 15.807], [6.426, 0.316, 12.914], [2.3, 9.416, 14.107], [8.339, 3.732, 8.424], [2.985, 7.998, 13.636], [3.242, 3.494, 8.611], [4.696, 9.592, 7.167], [5.389, 7.23, 6.397], [7.774, 2.646, 6.048], [4.857, 0.524, 6.466], [4.173, 8.086, 7.075], [8.278, 5.472, 10.348], [3.883, 7.493, 8.569], [3.593, 0.827, 5.482], [7.796, 4.015, 9.932], [9.446, 6.384, 14.578], [9.334, 6.346, 11.186], [1.544, 5.079, 7.436], [6.196, 0.616, 5.568], [8.611, 2.912, 10.772], [4.076, 3.256, 11.746], [3.608, 7.209, 14.96], [0.556, 6.672, 5.71], [9.166, 0.457, 9.891], [10.113, 7.341, 10.167], [10.387, 0.167, 5.835], [2.803, 8.039, 6.214], [2.924, 4.26, 7.206], [8.888, 1.401, 11.178], [10.269, 0.291, 7.446], [7.296, 2.788, 19.357], [8.537, 1.022, 20.875], [6.116, 4.492, 21.921], [7.541, 1.484, 17.158], [1.841, 6.239, 22.898], [5.081, 6.226, 20.447], [4.129, 8.274, 12.614], [0.938, 6.553, 18.012], [4.838, 6.252, 18.247], [3.636, 3.103, 15.397], [8.098, 8.713, 16.499], [8.412, 7.989, 20.826], [9.526, 0.99, 22.676], [9.342, 4.375, 16.493], [9.352, 6.485, 18.062], [6.114, 0.992, 21.928], [8.312, 2.74, 23.022], [3.17, 7.99, 22.859], [7.004, 6.245, 21.303], [9.56, 9.537, 18.555], [6.126, 7.749, 17.63], [1.841, 9.736, 22.901], [4.067, 7.927, 21.083], [7.004, 2.741, 21.303], [0.646, 3.02, 19.893], [8.31, 6.234, 23.018], [9.662, 2.889, 18.468], [0.604, 1.079, 19.543], [10.182, 0.901, 16.994], [1.131, 7.767, 19.535], [9.528, 4.49, 22.663], [0.891, 1.055, 14.517], [5.734, 5.454, 14.447], [3.166, 0.988, 22.849], [0.089, 2.732, 21.959], [2.839, 10.042, 17.965], [7.004, 9.742, 21.306], [8.731, 4.396, 20.796], [2.741, 6.192, 21.111], [8.31, 9.736, 23.029], [0.088, 6.238, 21.962], [0.088, 9.736, 21.971], [6.114, 7.992, 21.93], [0.801, 4.485, 23.736], [4.086, 4.536, 21.054], [4.152, 0.932, 21.037], [7.069, 2.638, 15.504], [8.417, 4.597, 18.386], [5.526, 2.773, 18.378], [10.331, 5.412, 12.034], [9.526, 7.99, 22.671], [8.062, 8.033, 18.542], [3.168, 4.492, 22.848], [4.031, 7.942, 19.042], [4.67, 1.048, 18.961], [2.556, 9.799, 20.951], [5.403, 3.398, 14.442], [6.791, 4.117, 17.266], [4.739, 9.664, 18.202], [5.023, 9.692, 20.598], [0.801, 0.99, 23.745], [8.739, 0.942, 18.662], [0.954, 4.719, 18.963], [5.358, 9.734, 16.277], [2.468, 2.851, 20.937], [1.84, 2.737, 22.896], [0.8, 7.985, 23.743], [7.134, 9.864, 19.212], [1.227, 9.64, 18.984], [4.359, 4.346, 18.876], [7.52, 4.583, 14.73], [5.016, 2.745, 20.653], [0.129, 2.779, 16.383], [6.523, 7.29, 14.972], [5.092, 0.58, 15.512], [9.516, 9.365, 14.258], [9.935, 9.566, 16.176], [2.557, 1.183, 12.492], [0.358, 3.471, 14.182], [8.96, 2.007, 14.744], [0.728, 5.565, 13.805], [1.758, 7.085, 13.145], [6.335, 0.89, 14.456], [5.101, 2.073, 16.512], [1.265, 5.972, 15.895], [8.783, 5.212, 15.295], [4.491, 5.164, 16.2], [7.197, 6.087, 19.259], [5.461, 8.386, 11.942], [6.421, 8.43, 16.18], [8.184, 7.989, 13.893], [2.973, 6.418, 17.451]]}, "structure_after_r2SCAN": {"cell_angstrom": [10.5, 10.5, 29.0], "elements": "O O Si O Si Si Si O O O O Si O O O O O O O Si O Si O Si O Si Si O O Si O Si O O O O O Si O O Si O Si Si O O Si O O O O Si Si O O O Si O Si O O O O O O O O Si O Si Si O O O O O Hf O O Hf Hf Hf O O Hf O O O O O Hf O O Hf Hf Hf Hf O O O O O Hf O Hf O O O Hf O O O O O O O Hf Hf Hf Hf Hf O Hf Hf O O O O O O Hf O O Hf O O O Hf O O Hf O O O Zr O Be O Zr O O O Zr O O O O Be O O Be Be Zr O", "tags": "10101110010010010110101010010010010000111011101000000100111001110110001011212111111121122221121212111121122121122222111111212111111121111221111111111111111111111111", "positions_angstrom": [[3.586, 1.256, 10.066], [4.858, 1.587, 7.724], [4.942, 6.806, 9.624], [4.294, 5.002, 6.802], [2.453, 0.392, 13.955], [3.936, 1.585, 11.597], [10.354, 1.944, 13.718], [9.667, 4.363, 6.207], [8.791, 8.791, 8.35], [2.14, 2.828, 16.667], [9.619, 6.216, 7.87], [8.195, 3.984, 6.827], [4.222, 5.568, 10.441], [8.882, 0.385, 5.255], [7.023, 5.058, 6.471], [2.974, 4.643, 14.549], [2.601, 3.229, 5.991], [6.257, 3.787, 10.328], [7.794, 0.86, 12.16], [2.325, 1.642, 6.092], [0.968, 8.322, 17.08], [7.65, 1.052, 6.101], [5.207, 0.722, 12.091], [9.894, 7.629, 8.606], [10.244, 1.494, 12.195], [5.708, 5.776, 7.059], [1.197, 8.036, 6.331], [3.688, 0.964, 14.864], [0.794, 8.129, 7.928], [0.125, 5.529, 6.776], [5.687, 7.829, 10.578], [8.999, 10.402, 8.356], [2.305, 1.253, 7.695], [5.664, 5.24, 12.535], [0.942, 1.291, 5.349], [7.701, 0.554, 7.653], [5.988, 5.991, 8.647], [3.509, 1.893, 8.601], [6.667, 9.132, 12.88], [8.514, 7.192, 12.187], [5.071, 4.45, 11.243], [0.524, 9.231, 5.478], [3.051, 5.812, 15.846], [6.52, 0.247, 12.905], [2.348, 9.323, 14.175], [8.339, 3.732, 8.424], [3.078, 7.916, 13.727], [3.242, 3.494, 8.611], [4.696, 9.592, 7.167], [5.389, 7.23, 6.397], [7.774, 2.646, 6.048], [4.857, 0.524, 6.466], [4.173, 8.086, 7.075], [8.318, 5.426, 10.382], [3.883, 7.493, 8.569], [3.593, 0.827, 5.482], [7.828, 3.982, 9.936], [9.536, 6.277, 14.617], [9.4, 6.294, 11.186], [1.544, 5.079, 7.436], [6.196, 0.616, 5.568], [8.644, 2.884, 10.785], [4.148, 3.187, 11.756], [3.675, 7.125, 15.058], [0.556, 6.672, 5.71], [9.198, 0.438, 9.892], [10.123, 7.33, 10.17], [10.387, 0.167, 5.835], [2.803, 8.039, 6.214], [2.924, 4.26, 7.206], [8.954, 1.379, 11.179], [10.269, 0.291, 7.446], [7.459, 2.57, 19.375], [8.708, 0.821, 20.885], [6.277, 4.292, 21.932], [7.65, 1.347, 17.17], [2.002, 6.038, 22.909], [5.237, 6.025, 20.473], [4.247, 8.232, 12.746], [1.07, 6.358, 18.053], [4.988, 6.04, 18.246], [3.758, 2.961, 15.423], [8.234, 8.546, 16.507], [8.572, 7.8, 20.835], [9.687, 0.79, 22.687], [9.446, 4.204, 16.502], [9.484, 6.31, 18.064], [6.275, 0.792, 21.939], [8.473, 2.539, 23.033], [3.331, 7.79, 22.87], [7.165, 6.044, 21.314], [9.698, 9.355, 18.573], [6.269, 7.562, 17.631], [2.002, 9.536, 22.912], [4.219, 7.728, 21.089], [7.165, 2.541, 21.314], [0.82, 2.797, 19.898], [8.471, 6.034, 23.029], [9.813, 2.687, 18.481], [0.791, 0.872, 19.541], [10.289, 0.715, 16.978], [1.295, 7.575, 19.569], [9.689, 4.29, 22.674], [1.007, 1.004, 14.503], [5.827, 5.332, 14.453], [3.327, 0.788, 22.86], [0.25, 2.532, 21.97], [2.994, 9.84, 17.97], [7.165, 9.542, 21.317], [8.853, 4.212, 20.828], [2.896, 5.987, 21.131], [8.47, 9.536, 23.04], [0.249, 6.037, 21.973], [0.249, 9.536, 21.982], [6.274, 7.792, 21.941], [0.962, 4.285, 23.747], [4.259, 4.335, 21.074], [4.319, 0.732, 21.054], [7.192, 2.518, 15.508], [8.577, 4.415, 18.403], [5.68, 2.572, 18.399], [10.423, 5.379, 12.031], [9.687, 7.79, 22.682], [8.205, 7.852, 18.541], [3.329, 4.292, 22.859], [4.198, 7.735, 19.055], [4.817, 0.846, 18.982], [2.721, 9.595, 20.974], [5.511, 3.28, 14.469], [6.911, 3.968, 17.327], [4.882, 9.463, 18.213], [5.184, 9.49, 20.618], [0.962, 0.79, 23.756], [8.855, 0.762, 18.65], [1.04, 4.531, 18.996], [5.517, 9.592, 16.292], [2.636, 2.649, 20.956], [2.001, 2.537, 22.907], [0.961, 7.784, 23.754], [7.274, 9.684, 19.222], [1.37, 9.432, 18.971], [4.504, 4.142, 18.9], [7.618, 4.473, 14.768], [5.185, 2.545, 20.671], [0.236, 2.604, 16.383], [6.62, 7.171, 14.974], [5.221, 0.444, 15.529], [9.641, 9.251, 14.276], [10.083, 9.371, 16.185], [2.674, 1.07, 12.503], [0.455, 3.396, 14.181], [9.082, 1.908, 14.746], [0.804, 5.485, 13.809], [1.878, 6.988, 13.198], [6.433, 0.786, 14.462], [5.22, 1.93, 16.53], [1.369, 5.826, 15.921], [8.889, 5.088, 15.326], [4.642, 5.057, 16.235], [7.351, 5.905, 19.279], [5.525, 8.336, 11.975], [6.551, 8.266, 16.198], [8.265, 7.908, 13.919], [3.084, 6.196, 17.512]]}, "run_times": ["melt and quench of 2 cells with the learned potential PET-MAD, 64 runs (164 atoms): 2,131 to 5,766 s each on 4 vCPUs (AMD EPYC, Intel Xeon).", "r²SCAN relaxation, 128 runs (164 atoms): 101 to 643 s each on 16 vCPUs (AMD EPYC, Intel Xeon).", "HSE06 single point, 4 runs (164 atoms): 531 to 794 s each on 16 vCPUs (AMD EPYC, Intel Xeon)."]}